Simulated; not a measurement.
{"material": "amorphous Al₆₆Hf₂₅La₉ oxide", "family": "amorphous high-κ oxides", "design": {"base": "Al", "second": "La", "second_percent": 9, "third": "Hf", "third_percent": 25, "fourth": null, "fourth_percent": 0, "nitrogen": 0}, "nominal_atomic_percent": {"Al": 25.14, "Hf": 9.52, "La": 3.43, "O": 61.9}, "method": "One cell of this glass, which learned potentials quenched from the melt and DFT then relaxed. One cell's values scatter about the glass's. Springs kept the hot anions from pairing. So fast a quench leaves more disorder than a real glass has, and the composition may really crystallise or unmix. VASP then calculated the cells in r²SCAN+rVV10 at one k-point, without spin. A cell counts as relaxed if no force is over 0.15 eV/Å. A learned potential proposes how the ions follow a strain or a field, and directions in which it slides are pinned. That can leave one cell's modulus a fifth too high. The moduli are Voigt's averages, an upper bound. Neighbours are counted within 1.32 times the cation's usual distance to its three nearest anions, and their means are over the cations. The mean bond length averages each kind of bond's median. The formation energy is from the elements' crystals and molecules, whose runs had their own cutoff and k-meshes, with no correction. The electrons' responses are plain r²SCAN's. The spectrum is of independent electrons on a finer mesh, with the empty bands raised by HSE06's shift. Tauc's line is fitted where α is 30,000 to 200,000 per cm, and no gap is given where it ends well below the cells' lowest transitions. The index is at 633 nm, from ε∞ in a finite field, with that spectrum's dispersion.", "check_against_measurements": {"summary": "Against measurements on dense films and bulk glasses of oxides and oxynitrides, this method's mean error, and its root-mean-square error in a change, were: density 1% low and 5% (45 cases); Young's modulus 18% low and 21% (29 cases); index 1% high and 3% (34 cases); dielectric constant κ 3% low and 37% (76 cases); Tauc gap 13% low and 23% (31 cases, and 1 with no value). Over amorphous materials of all sorts, they were 1% high and 2% for 50 bond lengths, and 1% high and 13% for 53 coordination numbers. No formation energy or thermal conductivity was compared.", "properties": {"density": {"bar": "met", "least_change_taken_as_resolved": "12%"}, "Young's modulus": {"bar": "missed, with an error in a change of 21% (23% among films), against a bar of 11% and 64% for predicting no change", "least_change_taken_as_resolved": "26%"}, "refractive index": {"bar": "missed, with an error in a change of 4.1% among films, against a bar of 3.5% and 19% for predicting no change", "least_change_taken_as_resolved": "7%"}, "dielectric constant κ": {"bar": "missed, with an error in a change of 37% (45% among films), against a bar of 15% and 90% for predicting no change", "least_change_taken_as_resolved": "57%"}, "Tauc gap": {"bar": "missed, with an error in a change of 23%, against a bar of 9% and 39% for predicting no change", "least_change_taken_as_resolved": "26%"}, "mean bond length": {"bar": "missed, with an error in a change of 2.7% among films, against a bar of 2% and 22% for predicting no change", "least_change_taken_as_resolved": "4%"}, "mean coordination number": {"bar": "missed, with an error in a change of 13% (15% among films), against a bar of 10% and 69% for predicting no change", "least_change_taken_as_resolved": "17%"}}}, "atoms_in_the_cell": {"Al": 26, "Hf": 9, "La": 4, "O": 63}, "density_g_per_cm3": 5.469, "youngs_modulus_gpa": 145.886, "mean_coordination": 5.385, "mean_bond_length_angstrom": 1.988, "formation_energy_ev_per_atom": -3.415, "bulk_modulus_gpa": 112.188, "shear_modulus_gpa": 56.841, "failures": [], "structure_from_the_learned_potential": {"cubic_cell_side_angstrom": 10.566, "positions_angstrom": {"Al": [[2.033, 6.77, 7.81], [0.27, 1.17, 5.329], [4.331, 5.978, 2.423], [2.513, 10.333, 4.122], [0.163, 8.547, 5.619], [8.625, 2.444, 3.809], [10.476, 6.082, 0.634], [2.74, 2.138, 6.308], [0.626, 1.628, 2.16], [4.812, 9.95, 10.324], [5.532, 8.183, 4.755], [7.997, 7.193, 6.331], [1.368, 4.755, 2.337], [0.77, 8.931, 1.9], [8.244, 6.286, 9.507], [9.616, 7.042, 3.523], [3.338, 4.609, 6.984], [4.747, 10.108, 7.272], [2.526, 7.759, 10.399], [1.343, 3.521, 9.96], [6.176, 4.309, 8.584], [4.946, 6.214, 10.355], [4.152, 1.955, 8.849], [10.372, 7.823, 8.554], [3.945, 8.831, 2.068], [6.819, 1.809, 7.21]], "Hf": [[7.977, 10.118, 5.646], [6.568, 4.596, 5.29], [7.434, 5.158, 2.06], [3.696, 3.545, 3.722], [4.905, 2.929, 0.79], [5.165, 7.191, 7.544], [2.498, 7.305, 4.561], [5.39, 0.961, 4.232], [7.943, 9.435, 8.896]], "La": [[8.75, 2.468, 10.489], [9.827, 4.113, 7.005], [1.315, 0.34, 9.544], [7.74, 9.186, 1.754]], "O": [[1.06, 0.732, 3.767], [9.802, 2.541, 5.093], [8.953, 8.139, 5.19], [10.491, 3.17, 8.913], [0.561, 7.112, 4.497], [5.478, 9.177, 1.185], [8.063, 8.002, 10.378], [7.456, 3.231, 6.494], [5.972, 2.489, 8.582], [5.215, 5.048, 7.182], [8.355, 5.542, 5.863], [3.22, 6.516, 6.415], [2.67, 3.82, 5.487], [3.393, 1.102, 5.052], [5.802, 0.614, 6.33], [0.977, 7.592, 0.78], [1.679, 3.098, 2.834], [10.003, 10.228, 5.681], [2.245, 8.732, 2.874], [2.885, 2.605, 9.944], [4.526, 8.738, 6.178], [1.897, 9.143, 5.35], [6.229, 6.82, 5.674], [7.834, 0.169, 10.399], [8.71, 5.402, 0.585], [3.151, 9.415, 0.22], [4.986, 4.477, 9.912], [5.159, 5.074, 3.785], [4.842, 1.119, 10.375], [10.158, 6.34, 9.479], [7.525, 1.127, 4.291], [1.249, 4.873, 0.548], [9.952, 9.536, 8.802], [8.066, 0.601, 7.488], [7.918, 6.814, 3.055], [6.82, 3.317, 1.104], [3.683, 7.031, 1.017], [6.285, 6.557, 9.123], [4.685, 2.055, 2.635], [2.603, 5.677, 3.305], [0.505, 7.381, 6.961], [0.759, 10.527, 1.242], [0.571, 2.232, 0.446], [5.285, 2.9, 4.963], [5.85, 6.096, 1.352], [3.845, 4.322, 1.754], [3.689, 2.951, 7.497], [10.411, 5.713, 2.485], [7.718, 3.95, 3.697], [7.905, 4.586, 8.806], [5.451, 9.315, 8.753], [1.176, 1.592, 6.742], [7.093, 8.781, 6.906], [6.542, 9.47, 4.204], [9.417, 1.996, 2.326], [1.945, 5.022, 8.062], [8.617, 7.344, 7.995], [1.624, 8.123, 8.919], [3.507, 0.461, 8.071], [4.434, 7.576, 3.491], [9.835, 8.597, 2.672], [3.748, 6.931, 9.047], [4.117, 10.157, 3.316]]}}, "structure_relaxed_by_dft": {"cubic_cell_side_angstrom": 10.554, "positions_angstrom": {"Al": [[2.03, 6.735, 7.827], [0.271, 1.161, 5.312], [4.32, 5.987, 2.429], [2.508, 10.315, 4.111], [0.161, 8.532, 5.62], [8.612, 2.438, 3.789], [10.456, 6.08, 0.639], [2.741, 2.131, 6.295], [0.646, 1.639, 2.134], [4.795, 9.934, 10.306], [5.536, 8.145, 4.747], [7.986, 7.176, 6.324], [1.385, 4.755, 2.324], [0.754, 8.93, 1.915], [8.237, 6.284, 9.494], [9.592, 7.018, 3.539], [3.354, 4.588, 7.002], [4.736, 10.088, 7.244], [2.511, 7.756, 10.396], [1.381, 3.566, 9.898], [6.171, 4.282, 8.578], [4.951, 6.234, 10.347], [4.157, 1.933, 8.843], [10.358, 7.807, 8.539], [3.928, 8.816, 2.055], [6.811, 1.795, 7.192]], "Hf": [[7.952, 10.09, 5.623], [6.556, 4.587, 5.278], [7.396, 5.139, 2.058], [3.68, 3.553, 3.715], [4.846, 2.943, 0.776], [5.168, 7.193, 7.544], [2.503, 7.305, 4.575], [5.373, 0.961, 4.205], [7.931, 9.42, 8.885]], "La": [[8.747, 2.495, 10.496], [9.807, 4.08, 6.976], [1.288, 0.348, 9.523], [7.73, 9.183, 1.752]], "O": [[1.065, 0.737, 3.751], [9.789, 2.531, 5.073], [8.935, 8.129, 5.191], [10.489, 3.159, 8.888], [0.561, 7.104, 4.497], [5.469, 9.149, 1.17], [8.086, 7.996, 10.376], [7.447, 3.217, 6.48], [5.965, 2.469, 8.569], [5.211, 5.035, 7.192], [8.364, 5.536, 5.841], [3.207, 6.484, 6.431], [2.668, 3.814, 5.497], [3.397, 1.081, 5.057], [5.804, 0.596, 6.307], [0.962, 7.597, 0.787], [1.687, 3.094, 2.827], [9.985, 10.213, 5.657], [2.23, 8.726, 2.887], [2.94, 2.659, 9.947], [4.513, 8.709, 6.158], [1.892, 9.141, 5.358], [6.221, 6.784, 5.679], [7.853, 0.181, 10.385], [8.691, 5.397, 0.594], [3.137, 9.411, 0.232], [4.997, 4.504, 9.9], [5.164, 5.076, 3.773], [4.836, 1.109, 10.37], [10.146, 6.325, 9.468], [7.522, 1.108, 4.249], [1.251, 4.883, 0.541], [9.949, 9.522, 8.773], [8.051, 0.579, 7.466], [7.894, 6.782, 3.08], [6.788, 3.328, 1.093], [3.664, 7.042, 1.034], [6.295, 6.593, 9.12], [4.665, 2.073, 2.623], [2.596, 5.672, 3.333], [0.513, 7.345, 6.955], [0.741, 10.521, 1.241], [0.623, 2.241, 0.417], [5.274, 2.895, 4.955], [5.83, 6.114, 1.359], [3.812, 4.35, 1.752], [3.702, 2.923, 7.486], [10.408, 5.707, 2.484], [7.708, 3.939, 3.691], [7.891, 4.586, 8.796], [5.455, 9.316, 8.737], [1.176, 1.585, 6.725], [7.056, 8.749, 6.887], [6.522, 9.445, 4.185], [9.425, 2.037, 2.298], [1.981, 4.98, 8.131], [8.61, 7.349, 7.985], [1.613, 8.1, 8.917], [3.502, 0.439, 8.076], [4.416, 7.567, 3.497], [9.812, 8.584, 2.696], [3.747, 6.939, 9.052], [4.102, 10.155, 3.285]]}}, "run_times": ["melt and quench on the learned potential PET-MAD-S 1.6 (with VASP's single points, to correct its pressure), 6 runs (97 to 102 atoms): 9,951 to 11,048 s each on 4 vCPUs (AMD EPYC).", "r²SCAN+rVV10 relaxation in VASP, 6 runs (97 to 102 atoms): 405 to 1,761 s each on 16 vCPUs (AMD EPYC).", "r²SCAN response to a field in VASP, 4 runs (97 to 102 atoms): 811 to 2,008 s each on 16 vCPUs (AMD EPYC, Intel Xeon).", "r²SCAN+rVV10 force constants in VASP, 4 runs (97 to 102 atoms): 764 to 1,188 s each on 16 vCPUs (AMD EPYC).", "r²SCAN+rVV10 elastic constants in VASP, 6 runs (97 to 102 atoms): 650 to 1,510 s each on 16 vCPUs (AMD EPYC, Intel Xeon).", "HSE06 levels in VASP, 4 runs (97 to 102 atoms): 213 to 300 s each on 16 vCPUs (AMD EPYC).", "r²SCAN optical spectrum in VASP, 4 runs (97 to 102 atoms): 619 to 1,079 s each on 16 vCPUs (AMD EPYC)."]}